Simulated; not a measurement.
{"formula": "BaSr4Mg5", "space_group": "P4/mmm", "property": "optical response and colour of a metal", "method": {"name": "r²SCAN", "program": "dft", "known_error": "In our tests on 21 metals, its reflectance near 633 nm missed the measured one by 4 percentage points in the median, but by 19 to 28 in copper, TiN and AuAl₂, and in an earlier test by 38 in VN."}, "notes": ["The spectrum is that of independent particles, without local fields or spin–orbit coupling. The free electrons' damping isn't calculated, but taken as 0.1 eV. The transitions between bands are smeared by 0.1 eV, and their lifetimes, which would smooth peaks and dips, are left out.", "A reflectance is a flat surface's at normal incidence, and the colour is that of its mirror reflection in daylight. They and ε are means over polarisations. The film is free-standing and has that mean ε, and the sunlight is AM1.5G. The sphere is far smaller than the wavelength, and a value for a range is a mean over photon energy. The dip is the lowest clear local minimum from 390 to 750 nm, and its place is only rough.", "The lowest plasmon is taken as the first energy at which ε₁ rises through zero with an ε₂ under 2, or under 5 if that zero is sharp. The strongest peak of energy loss can lie far higher. Over 8 eV ε₁ often grazes zero, so the plasmon can be many eV wide, and another zero could have counted. Its energy hasn't been tested against measurement."], "values": {"unscreened_plasma_energy_of_free_electrons_eV": 3.93, "least_unscreened_plasma_energy_over_polarisations_eV": 3.52, "polarisation_of_plasmon_and_onset": "across c", "lowest_plasmon_eV": 8.02, "interband_onset_eV": null, "reflectance_percent": {"450 nm": 58, "550 nm": 60, "633 nm": 53, "650 nm": 52}, "permittivity_at_633_nm": {"ε1": -3.7, "ε2": 12}, "dip_in_reflectance": {"wavelength_nm": 720, "reflectance_percent": 51}, "interband_ε2": {"0.5 eV": 64, "0.75 eV": 28, "1 eV": 12, "1.25 eV": 8.6, "1.5 eV": 9.0, "2 eV": 12, "3 eV": 4.8, "5 eV": 1.6}, "plasmonic_quality_−ε1/ε2_at_633_nm": 0.3, "colour_CIELAB": {"L*": 81, "a*": -5, "b*": 0, "C*": 5}, "sunlight_absorbed_by_an_opaque_piece_percent": 36, "daylight_through_a_10_nm_film_percent": 37, "width_of_hyperbolic_range_eV": 0.0, "absorption_of_a_small_sphere_in_water_um2_per_um3": {"400 to 700 nm": 33, "700 to 1350 nm": 10}, "mean_interband_ε2_from_800_to_2500_nm": 20}, "structure": {"cell": {"a": 4.23, "c": 21.186}, "sites": [["Ba", "1a", 0, 0, 0], ["Sr", "2g", 0, 0, 0.206], ["Sr", "2g", 0, 0, 0.4019], ["Mg", "1d", 0.5, 0.5, 0.5], ["Mg", "2h", 0.5, 0.5, 0.1099], ["Mg", "2h", 0.5, 0.5, 0.3039]], "relaxed_in": "r²SCAN", "starting_structure": "a calculated one from the Alexandria database"}, "ground_state": {"method": "r²SCAN", "program": "dft", "energy_above_hull_meV_per_atom": 40, "magnetic_order": "none"}, "notes_on_the_results": {"notes": ["The free electrons' plasma energy is 3.93 eV (4.1 across c and 3.5 along c). The plasmon is given for light polarised across c, where the crystal conducts best. With the transitions between bands, the lowest plasmon lies at 8.02 eV, where that polarisation's ε₁ rises through zero and ε₂, with the free electrons' part, is 0.37.", "Up to 8 eV, the mean ε₂ of the transitions between bands has a local peak of 12 at 2.0 eV. For light polarised across c, the ε₂ of the transitions between bands is already over 1 at 0.3 eV, the lowest energy that is looked at, so no onset is given. A clear window, in which it stays under 1 just above the plasmon, is looked for only where the plasmon lies under 5 eV.", "Between 0.5 and 5 eV, a small sphere of it in water absorbs with its most prominent peak at 4.35 eV, where its cross-section for each volume is 211 μm² per μm³ and ε is −2.8 + 1.8i. The sphere's plasmon needs ε₁ near −3.5 and a small ε₂."]}, "run_times": {"this_property": ["r²SCAN single point with independent-particle optics (10 atoms, 162 k-points, 179 bands, k·p interpolation between the k-points): 2.1 min on 4 vCPUs (AMD EPYC)."]}}